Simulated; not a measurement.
{"formula": "CdZnSe2", "space_group": "Cm", "property": "point defect", "of": {"defect": "In on Cd's site", "site": ["Cd", "2a", 0, 0, 0]}, "method": {"name": "DD-RSH-CAM supercell at one k-point, with the atoms held where r²SCAN+rVV10 left them after a search in PBEsol, and corrected for its size", "program": "VASP 6.6.1, with our DFT code for the band gap and the permittivities, and pydefect 0.10.1 for the correction", "known_error": "Seventeen donors' levels were 0.19 eV from measured ones on average, but the six deeper than 0.1 eV were 0.4 off and the worst 1.7."}, "notes": ["Charges from +1 to −1 were calculated, in a supercell of 48 atoms whose images lie 11.0 Å apart. There, at one mean-value k-point, away from Γ, VASP relaxed eleven defect structures with PBEsol, and then, with r²SCAN+rVV10, the best at each charge that the defect held. A relaxation stops, often at its first step in the second functional, once it is predicted to gain under 4 meV more in the first or 8 meV in the second, and that gain is counted. One that runs out of steps may have up to 50 meV left. The size correction (after Kumagai and Oba) uses a static permittivity of 9.7 to 9.8 by axis. Of two sites it is on the one that is lowest at a charge of +1, by 0.00 eV in PBEsol. Its other charges were started only there, and on another site its levels may differ.", "Only the nearest neighbours are listed, so longer bonds may be left out.", "A shallow level's depth isn't the hybrid's own, since the model takes its mass and permittivity from the study in r²SCAN.", "The remaining notes are on the crystal's structure and ground state.", "The gap in r²SCAN+rVV10 is typically 20 to 30% too narrow, by our tests."], "structure": {"cell": {"a": 13.726, "b": 4.123, "c": 7.23, "beta": 99.62}, "sites": [["Cd", "2a", 0, 0, 0], ["Cd", "2a", 0.2438, 0, 0.7335], ["Zn", "2a", 0.4926, 0, 0.484], ["Zn", "2a", 0.7485, 0, 0.2447], ["Se", "2a", 0.1949, 0, 0.0709], ["Se", "2a", 0.4381, 0, 0.7878], ["Se", "2a", 0.6731, 0, 0.5285], ["Se", "2a", 0.9295, 0, 0.3179]], "relaxed_in": "r²SCAN+rVV10", "starting_structure": "a calculated one from the Alexandria database"}, "values": {"host_band_gap_eV": 2.39, "stable_charges": [1, 0], "transition_levels": [{"charges": "+1/0", "above_valence_band_eV": 2.37, "below_conduction_band_eV": 0.02, "kind": "shallow donor"}]}, "ground_state": {"method": "r²SCAN+rVV10", "program": "our DFT code", "energy_above_hull_meV_per_atom": 10, "magnetic_order": "none"}, "notes_on_the_results": {"notes": ["VASP then ran DD-RSH-CAM on three of the defect's structures and on the perfect cell, with the atoms held. Those are the states that were stable in r²SCAN or might become so, and the hybrid hasn't tested any other charge. The valence-band top is the perfect cell's highest level, moved by r²SCAN's step from its k-point to the true top, and the gap of 2.4 eV is DD-RSH-CAM's by our DFT code. DD-RSH-CAM's share of exact exchange falls from 100% at short range to 15% at long range, which is the inverse of the crystal's electronic permittivity, and is half way between at 0.4 Å.", "As the Fermi level rises through the gap, the defect's charge goes from +1 to 0. (+1/0) is shallow: no deeper state of its electron was found, and a hydrogen-like model with a calculated band mass of 0.12 free-electron masses binds it by roughly 0.017 eV. No negative state was found to be stable in the gap (though the crossing (+1/−1) lies only 0.37 eV inside the conduction band).", "Counting from the valence-band top, the study from r²SCAN+rVV10's energies, in HSE06's gap of 1.8 eV, has (+1/0) shallow, about 0.017 eV from the conduction-band bottom by a hydrogen-like model.", "At a charge of +1, it has 4 Se at 2.57 to 2.60 Å, where Cd had 4 Se at 2.63 Å.", "The remaining notes are on the crystal's structure and ground state.", "Another structure of this formula, one built by analogy in space group I-42d, lies 5 meV per atom below the crystal."]}, "run_times": {"this_property": ["Our DFT code, r²SCAN DFPT permittivity and Born charges with their ground state (8 atoms, 128 k-points, 363-point k-mesh for the density and further k-points of its own for the field's response): 1.7 min on 16 vCPUs (AMD EPYC).", "Our DFT code, RPA@r²SCAN dielectric matrix at one q-point with its ground state (8 atoms, 4 k-points, 842 empty bands, 150 eV screening cutoff): 24 s on 16 vCPUs (AMD EPYC).", "Our DFT code, DD-RSH-CAM single point (8 atoms, 80 k-points): 2.6 min on 16 vCPUs (AMD EPYC).", "Our DFT code, r²SCAN single point, 2 runs (8 atoms): 9 s (48 k-points) and 24 s (200 k-points) on 4 vCPUs (AMD EPYC).", "Our DFT code, r²SCAN single point with band energies, 3 runs (8 atoms): from 8 s (48 k-points, bands at 5 k-points) to 26 s (48 k-points, bands at 108 k-points) on 4 vCPUs (AMD EPYC), summing to 51 s.", "Our DFT code, HSE06 single point (8 atoms, 80 k-points): 1.8 min on 16 vCPUs (AMD EPYC).", "Our DFT code, r²SCAN DFPT Γ-point phonons, permittivity and Born charges with their ground state (8 atoms, 128 k-points, 363-point k-mesh for the density and further k-points of its own for the field's response): 2.2 min on 16 vCPUs (AMD EPYC).", "pydefect, finite-size charge corrections, 18 runs: 2 to 3 s each on 4 vCPUs, summing to 39 s.", "Its runs, timed or not, include those on the perfect crystal, and the semilocal search for the defect's structures."]}}